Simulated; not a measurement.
{"formula": "CsZn2Br5", "space_group": "P2_1/m", "property": "refractive index and optical absorption", "method": {"name": "r²SCAN+rVV10 by independent particles, moved to HSE06's gap, without excitons, local fields, phonons or spin–orbit coupling", "program": "dft", "known_error": "In our tests on 54 crystals with direct gaps over 1.2 eV, it missed the refractive index measured below the gap by 3% on average, while Abbe numbers were about a quarter too high, and absorption near the edge was often only half the measured."}, "notes": ["The onsets rest on HSE06's gap, which is too narrow in such halides, and leave out excitons, which lower a real edge and so take back part of that error. In our tests on five, that gap lay from 1.5 eV under the measured edge of absorption to 0.3 above it.", "The remaining notes are on the crystal's structure and ground state.", "The gap of a halide in r²SCAN+rVV10 is typically 25 to 35% too narrow, by our tests."], "caution": "Some of these results are doubtful; see the notes after them.", "structure": {"cell": {"a": 8.05, "b": 6.004, "c": 11.215, "beta": 109.36}, "sites": [["Cs", "2e", 0.0219, 0.25, 0.267], ["Zn", "2e", 0.3812, 0.25, 0.0487], ["Zn", "2e", 0.4623, 0.25, 0.6929], ["Br", "2e", 0.0862, 0.25, 0.9382], ["Br", "2e", 0.16, 0.25, 0.6116], ["Br", "2e", 0.5254, 0.25, 0.2673], ["Br", "2e", 0.5957, 0.25, 0.9375], ["Br", "2e", 0.6947, 0.25, 0.6175]], "relaxed_in": "r²SCAN+rVV10", "starting_structure": "a guess, made by putting other elements into another crystal's structure, and relaxing or resizing it with learned potentials"}, "values": {"refractive_index_at_long_wavelengths": 1.84, "electronic_permittivity": 3.38, "refractive_index_at_589_nm": 1.88, "refractive_index_at_589_nm_by_polarisation": {"along b": 1.84, "along c": 1.88, "perpendicular to the bc plane": 1.91}, "birefringence_at_long_wavelengths": 0.066, "birefringence_at_589_nm": 0.071, "abbe_number": 29, "onset_of_direct_absorption_at_1_per_μm_eV": 4.59, "onset_above_band_gap_eV": 0.08, "onset_of_direct_absorption_at_10_per_μm_eV": 5.21, "direct_absorption_at_589_nm_per_μm": 0, "efficiency_of_an_ideal_solar_cell_0.5_μm_thick_by_direct_absorption_percent": 0.0}, "ground_state": {"method": "r²SCAN+rVV10", "program": "dft", "energy_above_hull_meV_per_atom": 49, "magnetic_order": "none"}, "notes_on_the_results": {"notes": ["Every transition is moved up by 0.73 eV, which makes the least direct gap 4.51 eV, as in HSE06. That is also its band gap.", "The transition across r²SCAN+rVV10's least direct gap, at Γ, is allowed: its Kane energy 2|p|²/m is 2.03 eV, as a mean over polarisations.", "Some polarisation reaches 1 per μm at 4.53 eV, and at 4.72 eV all of them do, a spread of 0.20 eV. The first polarisation lies at 8° from c and the last nearly perpendicular to the bc plane, 89° apart.", "Up to 12 eV, the mean ε₂, smoothed by 0.1 eV, has a peak of 4.7 at 8.0 eV.", "Spin–orbit coupling, which is left out, narrows the least direct gap by 0.14 eV, and may move the onsets by as much."]}, "run_times": {"this_property": ["HSE06 single point with band energies (16 atoms, 12 k-points, bands at 6 k-points): 28 s on 16 vCPUs (Intel Xeon).", "r²SCAN+rVV10 single point with independent-particle optics (16 atoms, 36 k-points, 18-point k-mesh for the optics, 157 bands, k·p interpolation between the k-points): 2.1 min on 4 vCPUs (Intel Xeon).", "r²SCAN+rVV10 single point with independent-particle optics (16 atoms, 36 k-points, 1 k-point for the optics, 43 empty bands): 87 s on 4 vCPUs (Intel Xeon).", "Together these used 22 vCPU-minutes."]}}